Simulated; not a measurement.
{"formula": "MgZn3S4", "space_group": "P-43m", "property": "point defect", "of": {"defect": "S on Zn's site"}, "method": {"name": "HSE06 supercell at one k-point, with the atoms held where r²SCAN left them after a search in PBEsol, and corrected for its size", "program": "VASP 6.6.1, with our DFT code for the band gap and the permittivities, and pydefect 0.10.1 for the correction", "known_error": "This sort of defect wasn't checked systematically, but donors' levels deeper than 0.1 eV were 0.3 eV from measured ones on average, and anion vacancies' 0.5 eV."}, "notes": ["VASP then ran HSE06 on six of the defect's structures and on the perfect cell, with the atoms held. Those are the states that were stable in r²SCAN or might become so, and the hybrid hasn't tested any other charge. The valence-band top is the perfect cell's highest level, moved by r²SCAN's step from its k-point to the true top, and the gap of 3.6 eV is HSE06's by our DFT code.", "Only the nearest neighbours are listed, so longer bonds may be left out.", "The remaining notes are on the crystal's structure and ground state.", "The gap in r²SCAN is typically 20 to 30% too narrow, by our tests."], "caution": "Some of these results are doubtful; see the notes after them.", "values": {"host_band_gap_eV": 3.57, "stable_charges": [2, 1, 0, -1, -2], "transition_levels": [{"charges": "+2/+1", "above_valence_band_eV": 0.12, "below_conduction_band_eV": 3.45}, {"charges": "+1/0", "above_valence_band_eV": 0.81, "below_conduction_band_eV": 2.76}, {"charges": "0/-1", "above_valence_band_eV": 2.15, "below_conduction_band_eV": 1.42}, {"charges": "-1/-2", "above_valence_band_eV": 2.39, "below_conduction_band_eV": 1.18}]}, "structure": {"cell": {"a": 5.458}, "sites": [["Mg", "1a", 0, 0, 0], ["Zn", "3c", 0, 0.5, 0.5], ["S", "4e", 0.2562, 0.2562, 0.2562]], "relaxed_in": "r²SCAN", "starting_structure": "a calculated one from the Materials Project"}, "ground_state": {"method": "r²SCAN", "program": "our DFT code", "energy_above_hull_meV_per_atom": 19, "magnetic_order": "none"}, "notes_on_the_results": {"notes": ["Charges from +4 to −2 were calculated, in a supercell of 48 atoms whose images lie 9.5 Å apart. There, at one mean-value k-point, away from Γ, VASP relaxed 21 defect structures with PBEsol, and then, with r²SCAN, the best at each charge that the defect held. A relaxation stops, often at its first step in the second functional, once it is predicted to gain under 4 meV more in the first or 8 meV in the second, and that gain is counted. One that runs out of steps may have up to 50 meV left. The size correction (after Kumagai and Oba) uses a static permittivity of 8.0.", "As the Fermi level rises through the gap, the defect's charge goes from +2 to +1, then 0, then −1, then −2. (+2/+1) lies 0.12 eV above the valence-band top and 3.45 eV below the conduction-band bottom. (+1/0) lies 0.81 eV above the valence-band top and 2.76 eV below the conduction-band bottom. (0/−1) lies 2.15 eV above the valence-band top and 1.42 eV below the conduction-band bottom. (−1/−2) lies 2.39 eV above the valence-band top and 1.18 eV below the conduction-band bottom.", "Counting from the valence-band top, the study from r²SCAN's energies, in the same gap, has (+2/+1) at 0.24 eV; (+1/0) at 0.90 eV; (0/−1) at 2.04 eV; (−1/−2) at 2.44 eV.", "At a charge of +2, it has 2 S at 2.11 to 2.14 Å, where Zn had 4 S at 2.34 Å (of which 2 S are now 2.62 to 2.69 Å away). At a charge of +1, with one unpaired electron and 82% of the atoms' spin on three S, it has 2 S at 2.12 Å, where Zn had 4 S at 2.34 Å (of which 2 S are now 2.86 to 2.90 Å away), and lies 0.5 Å off the site. At a charge of 0, it has 2 S at 2.17 to 2.21 Å, where Zn had 4 S at 2.34 Å (of which 2 S are now 2.70 to 3.28 Å away), and lies 0.9 Å off the site. At a charge of −1, with one unpaired electron and 55% of the atoms' spin on one S, it has 1 S at 2.10 Å, where Zn had 4 S at 2.34 Å (of which 3 S are now 2.77 to 3.33 Å away), and lies 1.2 Å off the site. At a charge of −2, it has 1 S at 2.15 Å and 1 Mg at 2.49 Å, where Zn had 4 S at 2.34 Å (of which 3 S are now 2.72 to 3.41 Å away), and lies 1.5 Å off the site, and one S atom has moved 0.8 Å away from the defect's site.", "That near the valence-band top, and at so high a charge, (+2/+1) may not lie in the gap at all, given the error of the correction for the cell's size.", "HSE06 often makes so wide a gap too narrow, by a few tenths of an eV or, in the widest, by over 2 eV, so levels may lie further from one edge or both than is given, and one just inside the true gap may be missed."]}, "run_times": {"this_property": ["Our DFT code, r²SCAN single point (8 atoms, 54 k-points): 6 s on 4 vCPUs (AMD EPYC).", "Our DFT code, HSE06 single point with band energies (8 atoms, 54 k-points, bands at 1 k-point): 13 s on 16 vCPUs (AMD EPYC).", "Our DFT code, r²SCAN single point with band energies (8 atoms, 108 k-points, bands at 4 k-points): 4 s on 4 vCPUs (AMD EPYC).", "Our DFT code, r²SCAN DFPT Γ-point phonons, permittivity and Born charges with their ground state (8 atoms, 5×5×5 k-mesh, further k-points of its own for the field's response): 27 s on 16 vCPUs (Intel Xeon).", "pydefect, finite-size charge corrections, 28 runs: 2 to 3 s each on 4 vCPUs (Intel Xeon), summing to 63 s.", "Its runs, timed or not, include those on the perfect crystal, and the semilocal search for the defect's structures."]}}